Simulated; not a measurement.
{"material": "amorphous SiO₂/largely crystalline HfO₂ with an oxide layer of 50% C and 50% Dy", "family": "dipole layers between amorphous silica and largely crystalline hafnia", "design": {"dopant": "Dy", "codopant": "C", "share": 50}, "added_cations_1e14_per_cm2": {"C": 3.63, "Dy": 3.63}, "method": "Learned potentials made this structure. NEP89 quenched the two films, and PET-MAD relaxed them, and then, with every mass set to 25 u, melted the middle of the stack at 5000 K, held it at 3200 K for 4.5 ps, cooled it to 1400 K in 9 ps and then to 100 K, and relaxed it. r²SCAN in our DFT code at 500 eV (PAW, Γ point, dipole correction) then relaxed it for up to 12 steps, towards 0.12 eV/Å. Atoms tagged 0 stayed where the potentials put them, and those tagged 2 moved as one body. The undoped stacks' and crystalline oxides' values were calculated beforehand in our DFT code, with the same PAW files. A threshold shift is the vacuum step of a blank, which is the same stack with a layer of HfO₂, less this stack's. The learned potential is poor for open 4f shells, so it melted Y in place of Dy, and only the DFT relaxation tells the two apart. There Dy is trivalent, with its 4f electrons held in the core, so their levels are left out of the gap. In trials with C alone, no chain of bonds joined the silica to the hafnia in 12 of 16 cells. The shift of such a cell is that of two separate faces with the oxide between them, and not of a bonded gate stack. About half of the carbon was free CO₂.", "check_against_measurements": "This method missed its check: for six elements, differences between mean shifts were 0.32 V off, where 0.25 was allowed and predicting no change gives 0.44. That supports a large change's direction, and not its size. The other quantities are unchecked. No measured shift was compared for C. Measured with Dy alone, in other stacks: about −0.25 V from a 1 nm cap, of which an unknown share reached the interface (Van Elshocht et al., Journal of Vacuum Science and Technology B 27, 209, 2009).", "limits": "There is no silicon channel, gate metal or fixed charge, and the layer was put at the interface by hand. The potentials have no explicit long-range electrostatics. PET-MAD's energies favour large dipoles more than r²SCAN's do, so it probably exaggerates differences between layers. The slab's free faces can set its gap. The melt's height is fixed by an assumed volume for each oxide, which the added thickness mostly repeats.", "note": "This is one small glass. Its step scatters from glass to glass by 0.6 to 1.2 V, depending on the layer, so only the mean of many is a prediction. A state's shares are as our DFT code divides it among the atoms, and another division would give other shares.", "caution": "Some of these results are doubtful; see the notes after them.", "zero_of_the_shifts": "The blank only adds HfO₂ to HfO₂, which should shift nothing, yet its vacuum step lies 0.26 ± 0.05 V from that of the stack with no layer, for an unknown cause. So the zero of these shifts is unsure by about that much, and those from the blank were mostly more negative than the measured ones.", "threshold_shift_of_all_cells_V": {"mean": -0.302, "standard_error": 0.087, "cells": 124, "mean_from_the_stack_with_no_layer": -0.033}, "r2SCAN": {"vacuum_step_hafnia_less_silica_eV": -1.373, "slab_gap_eV": 4.553, "highest_filled_state_shares": {"Si": 0.0, "O": 0.95, "Hf": 0.02, "Dy": 0.02, "C": 0.02}, "lowest_empty_state_shares": {"Si": 0.0, "O": 0.4, "Hf": 0.6, "Dy": 0.0, "C": 0.0}, "threshold_shift_V": -0.54, "largest_force_left_eV_per_angstrom": 0.198, "dopants": {"C": {"effective_coordination_number": 2.71, "oxygen_bond_angstrom": 1.252, "share_of_its_oxygens_on_Si": 0.18, "share_of_its_oxygens_on_Hf": 0.45}, "Dy": {"effective_coordination_number": 5.58, "oxygen_bond_angstrom": 2.302, "share_of_its_oxygens_on_Si": 0.2, "share_of_its_oxygens_on_Hf": 0.7}}, "Si_O_Si_bridges": 44, "oxygens_on_one_Si": 8, "O_O_bonds": 0}, "structure_from_the_learned_potentials": {"cell_angstrom": [10.5, 10.5, 30.0], "elements": "Si Si O O O O Si Si O Si Si Si O O Si O O O O O Si Si Si O Si Si O O Si Si O Si O O O O O Si Si O O O O O O O O O O O Si O Si O O O Si O O O Si O O O O O O O O Si Si O O O O O O O O Hf Hf O Hf Hf O O Hf O O Hf Hf O O O Hf O O O O O O O Hf O O Hf Hf Hf Hf O O Hf Hf O O O Hf Hf O O O O O O Hf O O Hf Hf O O O O Hf O O Hf O O O Hf O Hf O Dy Dy O C Dy C O C O O O Dy O C O O O O O O O O", "tags": "0101000101110111110101010110000011101111000110111011010110100001100110101222221122222221122112121212111111122221122122211121221212122111112211111111111111111111111111", "positions_angstrom": [[0.085, 1.847, 6.454], [1.012, 8.093, 9.449], [5.733, 1.923, 9.117], [1.442, 2.257, 11.146], [9.48, 2.924, 5.823], [9.494, 8.159, 6.394], [8.336, 3.964, 6.45], [1.076, 8.836, 12.416], [6.788, 7.422, 6.164], [3.047, 2.126, 11.316], [6.778, 2.17, 10.391], [3.748, 10.018, 12.432], [6.843, 3.628, 5.875], [3.254, 6.338, 11.521], [4.576, 7.224, 11.296], [6.838, 8.05, 16.285], [5.814, 6.257, 11.654], [10.096, 9.371, 12.761], [8.656, 5.58, 6.346], [8.534, 7.438, 13.608], [0.212, 9.227, 6.745], [0.437, 3.503, 11.383], [4.4, 2.756, 8.722], [10.049, 3.139, 12.701], [8.275, 7.118, 6.826], [8.739, 7.11, 9.947], [1.341, 8.877, 10.818], [4.267, 8.167, 5.383], [3.259, 9.254, 6.133], [3.869, 7.798, 8.501], [1.657, 8.867, 6.022], [5.261, 3.991, 6.136], [6.756, 1.003, 14.762], [8.197, 5.765, 10.682], [1.234, 7.296, 12.946], [4.216, 2.88, 5.511], [4.42, 8.571, 12.151], [6.448, 0.518, 13.244], [6.957, 5.13, 11.491], [5.04, 6.805, 16.901], [1.594, 2.156, 5.905], [10.28, 0.24, 6.258], [2.362, 7.375, 8.929], [4.797, 7.787, 9.8], [2.263, 9.744, 13.081], [8.092, 7.309, 8.446], [8.266, 1.808, 9.789], [3.657, 3.072, 10.12], [6.586, 3.764, 10.735], [3.715, 9.208, 7.704], [10.409, 3.272, 14.26], [8.435, 8.31, 10.996], [5.203, 6.975, 6.062], [10.029, 4.643, 14.983], [8.313, 3.641, 8.03], [7.425, 9.75, 12.945], [8.592, 8.682, 12.603], [0.012, 2.103, 8.056], [10.349, 6.992, 9.708], [4.516, 6.73, 7.502], [3.172, 1.799, 6.182], [5.078, 5.465, 5.436], [3.427, 1.845, 7.793], [1.179, 4.884, 11.776], [10.051, 3.66, 10.054], [3.462, 0.288, 5.626], [4.916, 3.97, 7.749], [4.848, 0.164, 13.409], [6.553, 1.422, 11.839], [9.313, 2.744, 8.924], [2.087, 5.958, 12.575], [0.502, 9.185, 8.364], [1.412, 3.024, 14.816], [4.365, 4.325, 22.804], [1.888, 2.569, 24.562], [4.697, 6.074, 24.616], [9.947, 2.567, 24.617], [1.888, 6.072, 24.563], [9.859, 2.433, 16.998], [9.482, 6.283, 19.157], [3.254, 9.571, 23.089], [7.137, 9.573, 24.561], [5.842, 7.82, 24.191], [0.591, 4.317, 24.192], [4.365, 0.822, 22.805], [1.837, 7.822, 22.603], [0.59, 7.818, 24.19], [5.001, 9.076, 16.932], [0.47, 3.631, 19.139], [0.593, 0.818, 24.192], [8.505, 9.57, 23.089], [8.259, 7.949, 18.997], [2.774, 4.752, 18.682], [9.617, 0.819, 22.804], [3.419, 3.607, 14.502], [7.087, 7.818, 22.604], [5.727, 2.564, 20.449], [1.888, 9.57, 24.562], [3.384, 3.272, 16.494], [7.139, 6.073, 24.563], [0.498, 6.052, 20.491], [3.062, 9.552, 20.906], [6.778, 4.368, 20.4], [10.495, 8.21, 15.767], [8.301, 4.354, 19.011], [1.677, 7.838, 20.418], [1.81, 4.467, 20.439], [3.254, 6.074, 23.089], [5.84, 0.82, 24.191], [4.696, 9.57, 24.616], [7.135, 2.57, 24.561], [4.331, 9.566, 19.08], [9.59, 9.635, 19.505], [9.948, 6.068, 24.614], [1.837, 4.321, 22.606], [0.135, 0.975, 19.409], [8.504, 2.568, 23.09], [8.504, 6.069, 23.089], [4.694, 2.574, 24.617], [8.25, 9.593, 20.989], [2.701, 2.606, 20.813], [8.222, 6.128, 20.919], [9.615, 4.316, 22.805], [5.698, 9.724, 20.632], [3.254, 2.573, 23.089], [7.087, 0.82, 22.605], [8.332, 2.485, 20.909], [5.839, 4.322, 24.193], [9.288, 2.533, 19.123], [7.085, 4.322, 22.606], [5.701, 6.073, 20.722], [1.837, 0.823, 22.604], [9.616, 7.82, 22.802], [6.885, 7.83, 20.531], [3.028, 7.887, 18.925], [3.055, 6.102, 20.899], [6.781, 0.883, 20.413], [10.09, 5.787, 17.333], [4.366, 7.822, 22.802], [9.947, 9.568, 24.616], [1.83, 0.704, 20.481], [0.232, 8.042, 18.929], [4.381, 6.194, 19.095], [5.544, 7.871, 19.084], [6.833, 10.462, 16.637], [8.779, 6.388, 15.425], [3.444, 2.649, 12.782], [9.507, 1.555, 16.088], [1.081, 4.156, 16.973], [6.568, 4.632, 14.161], [5.584, 0.734, 18.399], [5.607, 7.903, 16.706], [5.463, 4.491, 18.78], [5.403, 4.165, 14.046], [7.072, 4.982, 15.25], [4.211, 2.658, 18.547], [9.567, 1.92, 14.849], [1.115, 8.477, 15.951], [2.686, 5.356, 13.958], [2.991, 0.672, 18.86], [3.517, 0.56, 11.184], [9.111, 0.412, 16.39], [0.544, 9.537, 20.894], [7.346, 4.744, 13.071], [2.215, 8.757, 16.123], [8.146, 0.722, 18.845]]}, "structure_after_r2SCAN": {"cell_angstrom": [10.5, 10.5, 30.0], "elements": "Si Si O O O O Si Si O Si Si Si O O Si O O O O O Si Si Si O Si Si O O Si Si O Si O O O O O Si Si O O O O O O O O O O O Si O Si O O O Si O O O Si O O O O O O O O Si Si O O O O O O O O Hf Hf O Hf Hf O O Hf O O Hf Hf O O O Hf O O O O O O O Hf O O Hf Hf Hf Hf O O Hf Hf O O O Hf Hf O O O O O O Hf O O Hf Hf O O O O Hf O O Hf O O O Hf O Hf O Dy Dy O C Dy C O C O O O Dy O C O O O O O O O O", "tags": "0101000101110111110101010110000011101111000110111011010110100001100110101222221122222221122112121212111111122221122122211121221212122111112211111111111111111111111111", "positions_angstrom": [[0.085, 1.847, 6.454], [1.04, 8.127, 9.446], [5.733, 1.923, 9.117], [1.443, 2.305, 11.106], [9.48, 2.924, 5.823], [9.494, 8.159, 6.394], [8.336, 3.964, 6.45], [1.099, 8.971, 12.333], [6.788, 7.422, 6.164], [3.048, 2.145, 11.262], [6.788, 2.263, 10.34], [3.795, 10.087, 12.412], [6.843, 3.628, 5.875], [3.227, 6.442, 11.481], [4.578, 7.295, 11.281], [6.653, 8.637, 15.812], [5.793, 6.3, 11.627], [10.123, 9.552, 12.613], [8.656, 5.58, 6.346], [8.512, 7.563, 13.293], [0.212, 9.227, 6.745], [0.443, 3.562, 11.302], [4.4, 2.756, 8.722], [9.97, 3.187, 12.552], [8.275, 7.118, 6.826], [8.764, 7.209, 9.927], [1.428, 8.98, 10.754], [4.267, 8.167, 5.383], [3.259, 9.254, 6.133], [3.869, 7.798, 8.501], [1.657, 8.867, 6.022], [5.261, 3.991, 6.136], [6.861, 1.328, 14.578], [8.234, 5.904, 10.723], [1.141, 7.413, 12.836], [4.216, 2.88, 5.511], [4.463, 8.632, 12.153], [6.478, 0.684, 13.147], [6.978, 5.226, 11.45], [4.783, 7.532, 16.419], [1.594, 2.156, 5.905], [10.28, 0.24, 6.258], [2.362, 7.375, 8.929], [4.81, 7.85, 9.786], [2.3, 9.82, 13.04], [8.092, 7.309, 8.446], [8.281, 1.832, 9.804], [3.657, 3.12, 10.096], [6.648, 3.871, 10.655], [3.715, 9.208, 7.704], [10.378, 3.378, 14.089], [8.446, 8.528, 10.815], [5.203, 6.975, 6.062], [9.931, 4.77, 14.747], [8.313, 3.641, 8.03], [7.485, 9.952, 12.834], [8.617, 8.885, 12.416], [0.012, 2.103, 8.056], [10.377, 7.046, 9.759], [4.516, 6.73, 7.502], [3.172, 1.799, 6.182], [5.078, 5.465, 5.436], [3.427, 1.845, 7.793], [1.182, 4.934, 11.749], [10.071, 3.733, 9.973], [3.462, 0.288, 5.626], [4.916, 3.97, 7.749], [4.91, 0.252, 13.366], [6.503, 1.573, 11.772], [9.313, 2.744, 8.924], [2.026, 6.094, 12.499], [0.502, 9.185, 8.364], [1.408, 3.253, 14.565], [4.409, 5.158, 22.255], [1.933, 3.403, 24.013], [4.742, 6.908, 24.067], [9.991, 3.401, 24.068], [1.933, 6.906, 24.014], [10.083, 2.83, 16.718], [9.511, 7.118, 18.607], [3.299, 10.405, 22.54], [7.182, 10.407, 24.012], [5.887, 8.654, 23.642], [0.635, 5.15, 23.642], [4.409, 1.656, 22.256], [1.881, 8.656, 22.054], [0.634, 8.652, 23.641], [4.888, 9.802, 16.429], [0.47, 4.435, 18.65], [0.637, 1.651, 23.643], [8.55, 10.404, 22.54], [8.244, 8.812, 18.381], [2.765, 5.569, 18.136], [9.661, 1.652, 22.255], [3.395, 3.807, 14.297], [7.132, 8.652, 22.054], [5.762, 3.356, 19.99], [1.933, 10.403, 24.013], [3.336, 3.737, 16.243], [7.183, 6.907, 24.014], [0.513, 6.855, 19.944], [3.08, 10.354, 20.398], [6.787, 5.185, 19.868], [9.96, 8.73, 15.402], [8.278, 5.19, 18.438], [1.674, 8.626, 19.882], [1.834, 5.284, 19.894], [3.298, 6.907, 22.54], [5.884, 1.654, 23.642], [4.741, 10.404, 24.067], [7.179, 3.403, 24.012], [4.29, 10.323, 18.62], [9.621, 10.489, 18.882], [9.992, 6.902, 24.065], [1.882, 5.154, 22.057], [0.051, 1.869, 19.138], [8.548, 3.401, 22.541], [8.549, 6.902, 22.54], [4.739, 3.408, 24.068], [8.296, 10.438, 20.408], [2.771, 3.42, 20.242], [8.276, 6.976, 20.349], [9.659, 5.15, 22.256], [5.71, 10.475, 20.178], [3.299, 3.407, 22.54], [7.131, 1.654, 22.056], [8.331, 3.356, 20.404], [5.884, 5.156, 23.643], [9.258, 3.378, 18.643], [7.129, 5.156, 22.057], [5.742, 6.901, 20.18], [1.882, 1.657, 22.055], [9.66, 8.653, 22.253], [6.909, 8.656, 19.976], [3.012, 8.671, 18.414], [3.082, 6.904, 20.366], [6.779, 1.65, 19.924], [10.148, 6.438, 16.83], [4.41, 8.656, 22.253], [9.991, 10.402, 24.067], [1.821, 1.509, 19.972], [0.223, 8.819, 18.38], [4.386, 6.975, 18.545], [5.558, 8.678, 18.533], [6.914, 10.889, 16.459], [8.697, 6.535, 15.09], [3.476, 2.67, 12.704], [9.784, 1.788, 16.022], [1.166, 4.792, 16.512], [6.538, 4.754, 14.078], [5.564, 1.424, 18.011], [5.423, 8.604, 16.206], [5.444, 5.256, 18.303], [5.395, 4.277, 13.873], [6.959, 5.122, 15.197], [4.234, 3.353, 18.218], [9.699, 1.949, 14.742], [0.519, 9.149, 15.668], [2.617, 5.58, 13.924], [2.937, 1.411, 18.347], [3.541, 0.589, 11.133], [9.534, 0.654, 16.523], [0.577, 10.322, 20.286], [7.378, 4.878, 13.044], [1.567, 9.573, 15.883], [8.088, 1.609, 18.32]]}, "notes_on_the_results": {"known_limit": "Where our DFT code holds a lanthanide's 4f shell in the core, it uses pslibrary's PAW files with an added f projector. That projector was set by agreement with VASP, so a repeat in VASP isn't wholly independent. "}, "run_times": ["melt and quench of 2 cells with the learned potential PET-MAD, 64 runs (166 atoms): 3,417 to 6,874 s each on 4 vCPUs (AMD EPYC, Intel Xeon).", "r²SCAN relaxation in our DFT code, 124 runs (166 atoms): 164 to 922 s each on 16 vCPUs (AMD EPYC, Intel Xeon).", "HSE06 single point in our DFT code, 4 runs (166 atoms): 474 to 797 s each on 16 vCPUs (AMD EPYC, Intel Xeon)."]}